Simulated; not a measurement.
{"formula": "Ag2Au8In3", "space_group": "C2/m", "property": "relaxed structure and formation energy", "method": {"name": "r²SCAN", "program": "dft", "known_error": "On alloys and other crystals with few anions or none in our tests, it missed measured formation enthalpies by 0.05 eV per atom and volumes by 1.5% on average. Its competing phases and elements may have used any of our builds. Put on one zero, their energies agreed within 0.13 meV per atom in nine of ten, but about one magnetic run in fifty ended in another state."}, "notes": ["A learned potential took the relaxation's first steps, and DFT finished it. No distortion of lower symmetry was looked for, except any that an order of spins or orbitals brings, so the crystal may be unstable against one.", "The values with spin–orbit coupling rest on a further run, with no atom moved. All the others leave it out.", "The hull is built from a list of measured and predicted phases of these elements, in the same method. Most of those were relaxed by a learned potential and then loosely by DFT, which in a few left the potential's cell as it was.", "In our tests the cohesive energies of 22 transition metals missed by 0.4 eV per atom on average, and a compound carries its elements' errors in proportion.", "The states at the Fermi level are averaged over about 0.1 eV.", "A label such as Au1 counts that element's sites, in the structure's order.", "The formation energy is relative to fcc Ag, fcc Au and tetragonal In.", "Our list of phases has no other structure of this formula, so none was compared."], "values": {"formation_energy_eV_per_atom": -0.089, "energy_above_hull_meV_per_atom": 74, "cohesive_energy_eV_per_atom": 3.19, "band_gap_eV": 0.0, "states_at_fermi_level_per_eV_per_atom": 0.33, "unenhanced_sommerfeld_coefficient_mJ_per_K2_per_mol_of_atoms": 0.78, "density_g_per_cm3": 14.24, "volume_Å3_per_atom": 19.15, "magnetic_order": "none", "formation_energy_with_spin_orbit_eV_per_atom": -0.084, "band_gap_with_spin_orbit_eV": 0.0, "states_at_fermi_level_with_spin_orbit_per_eV_per_atom": 0.34, "dimensions_of_bonding": 3, "is_polar": false, "nearest_neighbours_Å": {"Au–In": 2.75, "Au–Au": 2.77, "Ag–Au": 2.78}, "neighbours": {"Ag": "9 Au at 2.78 to 3.16 Å and 3 In (1 at 2.87 and 2 at 3.36 Å) [distorted anticuboctahedron]", "Au1": "4 In (1 at 2.75, 2 at 2.86 and 1 at 3.23 Å), 6 Au at 2.77 to 3.26 Å and 2 Ag at 2.81 and 3.16 Å [distorted anticuboctahedron]", "Au2": "5 Au at 2.77 to 3.05 Å, 3 Ag (1 at 2.78, 1 at 2.87 and 1 at 3.04 Å) and 2 In at 2.82 Å", "Au3": "6 Au at 2.78 to 3.33 Å, 2 Ag at 2.81 and 2.95 Å and 4 In (1 at 2.91, 1 at 2.95 and 2 at 3.29 Å)", "In1": "8 Au (2 at 2.75, 4 at 2.95 and 2 at 3.23 Å) and 2 Ag at 2.87 Å", "In2": "10 Au (6 at 2.82 to 2.91 and 4 at 3.29 Å) and 2 Ag at 3.36 Å"}, "shortest_distances_of_other_pairs_Å": {"In–In": 3.61}, "lowest_mixture_of_other_formulas": [{"formula": "AuIn", "space_group": "Cmcm", "share_of_atoms": 0.462, "formation_energy_eV_per_atom": -0.28, "structure_is_from": "our own calculations"}, {"formula": "AgAu3", "space_group": "Pm-3m", "share_of_atoms": 0.41, "formation_energy_eV_per_atom": -0.06, "structure_is_from": "the Materials Project"}, {"formula": "Ag2Au3", "space_group": "P4/m", "share_of_atoms": 0.128, "formation_energy_eV_per_atom": -0.071, "structure_is_from": "OQMD"}], "energy_above_that_mixture_meV_per_atom": 74}, "structure": {"cell": {"a": 10.5, "b": 9.681, "c": 5.261, "beta": 111.37}, "sites": [["Ag", "4i", 0.2893, 0, 0.1209], ["Au", "4i", 0.1448, 0, 0.5537], ["Au", "4i", 0.427, 0, 0.7031], ["Au", "8j", 0.1675, 0.2524, 0.1636], ["In", "2a", 0, 0, 0], ["In", "4h", 0, 0.2555, 0.5]], "relaxed_in": "r²SCAN", "before_relaxation": {"source": "a calculated one from the Alexandria database", "space_group": "C2/m", "cell": {"a": 10.664, "b": 9.773, "c": 5.299, "beta": 111.9}, "sites": [["Ag", "4i", 0.289, 0, 0.1241], ["Au", "4i", 0.1457, 0, 0.5534], ["Au", "4i", 0.4291, 0, 0.7079], ["Au", "8j", 0.1718, 0.2533, 0.172], ["In", "2a", 0, 0, 0], ["In", "4h", 0, 0.2553, 0.5]]}}, "notes_on_the_results": {"notes": ["No lower state came from starting with parallel spins."]}, "run_times": {"relaxation_and_ground_state": ["The learned potential PET-MAD, first guess at the structure, which DFT may not use (13 atoms): 22 s on 4 vCPUs (Intel Xeon).", "r²SCAN single point, 2 runs (13 atoms): 14 s (144 k-points, light settings) and 17 s (40 k-points, spin-polarised) on 4 vCPUs (AMD EPYC).", "r²SCAN single point, 3 runs (13 atoms): from 7 s (144 k-points, spin-polarised, light settings) to 20 s (350 k-points) on 16 vCPUs, summing to 40 s.", "r²SCAN relaxation, 2 runs (13 atoms): 16 s (144 k-points, 5 steps) and 55 s (350 k-points, 8 steps) on 16 vCPUs.", "r²SCAN single point with band energies (13 atoms, 196 k-points, bands at 287 k-points): 48 s on 16 vCPUs (Intel Xeon).", "r²SCAN single point with density of states (13 atoms, 75 k-points, 600-point k-mesh for the density of states): 13 s on 16 vCPUs (Intel Xeon).", "r²SCAN+SOC single point with density of states (13 atoms, 75 k-points, 600-point k-mesh for the density of states): 42 s on 16 vCPUs (AMD EPYC).", "Together these used 61 vCPU-minutes."]}}